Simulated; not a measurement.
{"material": "amorphous Zn₆₅In₂₅Ga₁₀ oxide", "nominal_atomic_percent": {"Ga": 4.6, "In": 11.49, "O": 54.02, "Zn": 29.89}, "how_its_cells_were_made": "The learned potential PET-MAD-S 1.6 cooled 6 melts of about 100 atoms (starting temperature 2800 to 3200 K) at 63 to 570 K/ps, with its pressure corrected to DFT's, to 45% of their starting temperature, and then to 300 K in a few ps. VASP, in r²SCAN+rVV10 without spin, then relaxed each glass's atoms and volume at 0 K. Springs kept the hot anions from pairing. So fast a quench leaves more disorder than a real glass has, and the composition may really crystallise or unmix.", "cell": "Number 5 of 6. One cell's values scatter about the glass's.", "atoms_in_the_cell": {"Ga": 5, "In": 11, "O": 54, "Zn": 30}, "structure": {"method": "A learned potential's quench, last relaxed in r²SCAN+rVV10 by our DFT code.", "cubic_cell_side_angstrom": 10.736, "positions_angstrom": {"Ga": [[6.67, 9.81, 10.25], [3.56, 8.28, 6.18], [8.8, 0.65, 4.96], [2.05, 5.87, 0.02], [5.13, 3.21, 5.23]], "In": [[8.9, 7.7, 10.71], [6.47, 9.05, 5.56], [7.98, 4.63, 0.4], [5.72, 0.71, 2.7], [4.05, 0.36, 7.32], [8.14, 3.66, 3.93], [3.48, 9.38, 3.58], [9.14, 9.12, 7.6], [1.3, 8.83, 8.58], [6.71, 6.97, 2.53], [5.81, 1.91, 10.35]], "O": [[9.64, 2.76, 8.71], [1.15, 5.3, 9.17], [6.15, 2.56, 3.87], [1.98, 4.7, 5.68], [1.44, 9.5, 3.06], [10.34, 1.2, 1.52], [7.77, 3.16, 1.87], [1.75, 2.42, 2.83], [5.47, 6.25, 8.78], [2.6, 7.59, 4.7], [7.96, 0.4, 3.31], [4.18, 4.38, 3.95], [4.05, 1.36, 9.34], [0.27, 8.99, 6.6], [5.07, 7.26, 5.49], [6.86, 0.52, 0.86], [4.0, 10.3, 1.72], [0.86, 2.02, 6.83], [4.86, 9.37, 10.04], [8.58, 6.38, 1.6], [4.63, 7.58, 2.7], [7.03, 8.58, 1.01], [3.52, 4.12, 7.96], [7.38, 5.59, 4.18], [1.62, 9.59, 10.61], [6.82, 0.6, 9.01], [4.71, 2.25, 1.46], [8.67, 2.41, 5.48], [9.89, 5.09, 6.7], [7.65, 8.32, 3.89], [10.31, 7.78, 9.01], [3.17, 4.37, 0.31], [2.76, 7.51, 7.7], [10.56, 0.27, 4.69], [2.89, 10.03, 5.63], [8.04, 10.32, 6.27], [6.12, 4.17, 6.41], [10.21, 4.23, 3.57], [7.77, 7.45, 6.6], [3.48, 7.03, 10.52], [7.72, 8.69, 9.16], [5.29, 10.22, 4.28], [2.13, 10.67, 8.1], [6.03, 5.34, 1.37], [1.51, 2.2, 10.29], [6.32, 3.81, 9.85], [10.0, 10.69, 8.97], [1.07, 6.61, 1.36], [10.13, 4.3, 0.71], [10.45, 6.93, 4.15], [8.48, 5.9, 9.52], [3.99, 2.03, 6.03], [9.84, 9.13, 1.19], [4.97, 9.24, 7.2]], "Zn": [[10.3, 5.87, 2.35], [7.21, 6.88, 8.41], [5.49, 4.35, 8.18], [10.62, 10.62, 0.11], [4.44, 7.89, 8.84], [2.44, 3.03, 6.68], [2.81, 2.61, 1.24], [0.71, 0.57, 3.03], [9.9, 3.15, 6.79], [0.0, 3.08, 2.04], [8.5, 1.29, 8.79], [0.76, 1.28, 8.66], [0.16, 3.64, 9.87], [6.41, 5.95, 5.86], [1.04, 8.51, 1.46], [4.86, 5.5, 10.6], [1.13, 0.1, 6.14], [2.34, 3.71, 4.06], [10.1, 5.92, 8.37], [4.42, 8.39, 0.97], [3.93, 6.32, 4.06], [3.01, 3.08, 9.45], [5.48, 3.81, 2.38], [0.22, 5.31, 5.12], [8.35, 9.41, 2.44], [2.34, 5.61, 7.55], [8.45, 1.38, 1.66], [3.3, 10.63, 10.55], [0.77, 8.45, 4.71], [8.72, 6.98, 4.89]]}}, "density": {"method": "The volume that VASP's r²SCAN+rVV10 gave after the learned potential's quench.", "known_error": "It was 4% from the measured density (root mean square) in 45 oxide glasses and dense films.", "g_per_cm3": 5.95}, "thermal_conductivity": {"method": "Calculated by the harmonic theory of Allen and Feldman, in r²SCAN+rVV10 without spin, by our plane-wave PAW DFT code. That relaxed the cell's atoms again at its volume, to 0.003 eV/Å, and found its force constants by perturbation theory, at 500 eV and Γ. They were interpolated to 4×4×4 wavevectors, with the long-ranged forces of the Born charges. A mode's diffusivity sums its couplings to the others by the heat flux, and we gave that sum's delta function a Gaussian's standard deviation of 0.95 meV, which is four spacings of the lower half of the modes. The modes have Bose–Einstein statistics, and the structure is frozen at every temperature. Anharmonicity, the long free paths of sound waves, any electrons' heat and a film's interfaces are left out.", "known_error": "It usually reads low, and it failed its check on films. For about 55 bulk oxide glasses at room temperature, it gave a median 0.8 of the measured value, and 0.65 to 1.1 for eight in ten. About a quarter of those were measured as diffusivities, which we multiplied by our own heat capacities. For 19 oxide and nitride films the median was 0.8 too, but that range was 0.5 to 1.6, and it predicted the changes between one laboratory's films no better than assuming none. In–Zn and In–Ga–Zn oxides read 0.45 to 0.75, and no oxide of Hf or Zr could be checked. Other temperatures are nearly unchecked, and the cold values can be much lower still, as Si₃N₄'s was at 100 K.", "at_300_k_w_per_m_k": 0.754, "along_x_y_and_z_at_300_k_w_per_m_k": [0.711, 0.782, 0.771], "by_temperature_w_per_m_k": {"100 K": 0.446, "150 K": 0.573, "200 K": 0.658, "250 K": 0.715, "300 K": 0.754, "400 K": 0.801, "500 K": 0.826, "600 K": 0.84}}, "dielectric_response": {"method": "Perturbation theory in r²SCAN+rVV10 by our DFT code, on a shifted 2×2×2 mesh, with the ions' part from the harmonic modes at Γ. One soft mode can dominate that part in a cell.", "known_error": "These weren't themselves checked against measurements. In 356 oxide cells both constants were a median 2% above those of a method in VASP, whose static constant erred by about 25% against measured oxides. That one was 1.6 to 1.8 times too high for five of nine films with much La or Zr, and only 0.4 to 0.6 of the four highest measured constants, those of Nb₂O₅, SrTa₂O₆, LaLuO₃ and a bismuth borate.", "electronic_dielectric_constant": 4.33, "static_dielectric_constant": 13.3, "mean_born_charges_e": {"Ga": 2.85, "In": 3.23, "O": -2.08, "Zn": 2.09}}, "notes_on_the_results": {"remarks": ["1 of the 6 melts showed Bragg peaks at first, and ended amorphous only when cooled again, faster."]}, "run_times": ["r²SCAN+rVV10 relaxation, perturbation theory with a field and Allen–Feldman sums in our DFT code (100 atoms): 623 s on 16 vCPUs (AMD EPYC)."]}